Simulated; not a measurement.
{"formula": "ScMgRu4Ga2", "space_group": "P4/mmm", "property": "orbital make-up of the electronic states", "method": {"name": "r²SCAN, with Löwdin's projections of the states", "program": "our DFT code", "known_error": "In our tests on 61 crystals, our DFT code and VASP agreed within 0.05 eV on a centre and 1 point on a share nine times in ten, but another choice of orbitals often changes a share by 10 to 60% of itself, and typically moves a centre by 0.1 eV, or by 0.3 for an early metal's d and 0.7 for a metal's p."}, "notes": ["Our DFT code projects the states on free atoms' orbitals, made orthogonal by Löwdin's method, and our own script averages over energy, so counts and shares are approximate.", "A shell's centre is the mean energy of the middle 80% of its filled states, over all its element's atoms, and its marks are the means around their 10% and 90% points. Its count includes its share of the bonds, so a formally empty shell has one too.", "Energies are from the Fermi level, and states are counted down to −12 eV, or −17 for Sc 3d, Ga 4s and Ga 4p. A shell may have gaps between its marks, so its centre is a mean and needn't be a level. Weight in a distant band can pull a mark far out, and the centre too.", "Densities of states are of both spins, and are converged to about 5%, except beside narrow peaks and in dips. Those at the Fermi level are averaged over about 0.1 eV, so beside a steep edge they take in its tail.", "The rest of the states lies in shells that aren't named, such as most elements' outer s, or in no orbital, as between the atoms. Most metals' empty p shells aren't projected on, so their neighbours' counts and shares take in part of that weight.", "The d shell of Sc is wide enough to take in part of the neighbours' states, so its weight in the filled states and at the Fermi level can be too high."], "caution": "The crystal's structure or ground state is in some doubt; see the notes after the results.", "values": {"filled_shells": {"Sc 3d": {"electrons_per_atom": 1.8, "centre_eV": -2.07, "lower_mark_eV": -5.1, "upper_mark_eV": -0.5}, "Ru 4d": {"electrons_per_atom": 7.5, "centre_eV": -1.82, "lower_mark_eV": -3.8, "upper_mark_eV": -0.4}, "Ga 4s": {"electrons_per_atom": 1.1, "centre_eV": -7.0, "lower_mark_eV": -8.1, "upper_mark_eV": -2.9}, "Ga 4p": {"electrons_per_atom": 2.3, "centre_eV": -3.16, "lower_mark_eV": -4.9, "upper_mark_eV": -0.9}}, "states_at_the_fermi_level_per_eV_per_atom": 0.97, "mean_states_per_eV_per_atom_in_ranges_from_the_fermi_level": {"−1.5 to 0 eV": 1.32, "−0.3 to 0 eV": 1.14, "0 to 0.3 eV": 0.78, "0 to 1.5 eV": 0.39}, "shares_at_the_fermi_level_percent": {"Ru 4d": 77, "Ga 4p": 8, "Sc 3d": 5, "Ga 4s": 3, "the rest": 8}, "states_at_the_fermi_level_per_eV_per_atom_of_its_element": {"Sc 3d": 0.39, "Ru 4d": 1.48, "Ga 4s": 0.11, "Ga 4p": 0.3}}, "structure": {"cell": {"a": 4.359, "c": 6.098}, "sites": [["Sc", "1a", 0, 0, 0], ["Mg", "1d", 0.5, 0.5, 0.5], ["Ru", "4i", 0, 0.5, 0.2588], ["Ga", "1b", 0, 0, 0.5], ["Ga", "1c", 0.5, 0.5, 0]], "relaxed_in": "r²SCAN", "starting_structure": "a calculated one from the Open Quantum Materials Database"}, "ground_state": {"method": "r²SCAN", "program": "our DFT code", "energy_above_hull_meV_per_atom": 117, "magnetic_order": "ferromagnetic", "kind_of_order_is_decided_in_this_method": false}, "notes_on_the_results": {"notes": ["Within 1.5 eV of the Fermi level the density of states, per eV and atom and averaged over about 0.1 eV, is highest (1.68) at −0.90 eV. Within 1.5 eV of the Fermi level it is lowest (0.14) at the upper end of that range.", "The remaining notes are on the crystal's structure and ground state.", "The magnetic order is undecided, since the lowest states are too close to rank with confidence. DFT often gives a metal weak moments that the real one lacks, so this one's may not be real.", "The ground state leaves out spin–orbit coupling, which is strong on Ru, and can change or remove the moments, and with them the order and any gap."]}, "run_times": {"this_property": ["Our DFT code, r²SCAN single point with density of states (8 atoms, 384 k-points, 2,475-point k-mesh for the density of states, spin-polarised): 40 s on 16 vCPUs (Intel Xeon)."]}}